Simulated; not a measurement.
{"formula": "Cs2B12Br12", "space_group": "R-3", "property": "effective masses", "method": {"name": "r²SCAN+rVV10 without spin–orbit coupling or phonons, as the bare bands' conductivity masses, averaged over each edge's carriers at 300 K", "program": "The DFT code and BoltzTraP2 26.3.1", "known_error": "We have no test on bands as narrow as its holes', whose masses depend strongly on the functional, and whose real carriers often hop as small polarons, while in our tests the electrons' masses of 12 semiconductors were 8% off HSE06's."}, "notes": ["A carrier's mass is the harmonic mean over directions.", "The distance to the next band is the least at one k-point, among the states within 0.1 eV of the edge.", "A density-of-states mass gives the effective density of states at 300 K, and can lie under the conductivity mass where a band isn't parabolic.", "The remaining notes are on the crystal's structure and ground state.", "The gap in r²SCAN+rVV10 is typically 20 to 30% too narrow, by our tests."], "values": {"electron_mass_mₑ": 0.86, "electron_masses_by_direction_mₑ": {"in the ab plane": 0.74, "along c": 1.2}, "electron_density_of_states_mass_mₑ": 0.77, "effective_density_of_conduction_states_at_300_K_per_cm3": 1.7e+19, "conduction_bottom_at": "Γ", "distance_to_the_next_conduction_band_eV": 0.37, "hole_mass_mₑ": 20, "hole_masses_by_direction_mₑ": {"in the ab plane": 17, "along c": 31}, "hole_density_of_states_mass_mₑ": 6.3, "effective_density_of_valence_states_at_300_K_per_cm3": 3.9e+20, "valence_top_at": "Γ", "distance_to_the_next_valence_band_eV": 0.01}, "structure": {"cell": {"a": 9.819, "c": 46.512}, "sites": [["Cs", "6c", 0, 0, 0.1269], ["Cs", "6c", 0, 0, 0.2874], ["B", "18f", 0.0218, 0.1142, 0.529], ["B", "18f", 0.034, 0.9163, 0.9712], ["B", "18f", 0.036, 0.1839, 0.493], ["B", "18f", 0.0549, 0.8641, 0.0069], ["Br", "18f", 0.0162, 0.745, 0.1833], ["Br", "18f", 0.0409, 0.2582, 0.6508], ["Br", "18f", 0.0436, 0.2446, 0.5622], ["Br", "18f", 0.0713, 0.8192, 0.9377]], "relaxed_in": "r²SCAN+rVV10", "starting_structure": "a calculated one from the Materials Project"}, "ground_state": {"method": "r²SCAN+rVV10", "program": "dft", "energy_above_hull_meV_per_atom": 0, "magnetic_order": "none"}, "run_times": {"this_property": ["r²SCAN+rVV10 single point with band energies, 5 runs (52 atoms, 16 k-points): from 9 s (bands at 9 k-points) to 2.2 min (bands at 320 k-points) on 16 vCPUs (AMD EPYC), summing to 6.1 min.", "BoltzTraP2, band interpolation and Boltzmann transport (52 atoms, 15 bands, 152 irreducible k-points): 4 s on 4 vCPUs (AMD EPYC).", "Together these used 98 vCPU-minutes."]}}